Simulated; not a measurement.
{"formula": "FeRuBr6", "space_group": "Cm", "property": "Bader charges", "method": {"name": "r²SCAN+U+rVV10 (U = 2.5 eV on Fe), with Bader's analysis of the density", "program": "our DFT code", "known_error": "In our tests on over 100 crystals, our DFT code's and VASP's mean charges of an element differed by 0.01 e in the median, and by about 0.3 e at most, in perchlorates, where our DFT code's match a calculation with all the electrons."}, "notes": ["A Bader charge is not an oxidation state: in a salt it's usually smaller, and in an alloy it also counts how the atoms share the space.", "Our own script averages the atoms' charges, and gives any maximum of the density on a bond between two like atoms of a non-metal or metalloid to those atoms.", "The remaining notes are on the crystal's structure and ground state.", "r²SCAN+U+rVV10 can choose the wrong magnetic order, or give one to a crystal that really has none."], "caution": "The crystal's structure or ground state is in some doubt; see the notes after the results.", "values": {"mean_charges_e": {"Fe": 1.35, "Ru": 0.96, "Br": -0.39}, "mean_basin_volumes_Å3": {"Fe": 10.4, "Ru": 14.0, "Br": 32.6}}, "structure": {"cell": {"a": 6.489, "b": 11.213, "c": 6.043, "beta": 89.65}, "sites": [["Fe", "2a", 0, 0, 0], ["Ru", "2a", -0.0028, 0, 0.54], ["Br", "2a", 0.3204, 0, 0.7719], ["Br", "2a", 0.6939, 0, 0.2831], ["Br", "4b", 0.1517, 0.1527, 0.2882], ["Br", "4b", 0.3379, 0.3391, 0.7693]], "relaxed_in": "r²SCAN+U+rVV10 (U = 2.5 eV on Fe)", "starting_structure": "a guess, made by putting other elements into another crystal's structure, and relaxing or resizing it with learned potentials"}, "ground_state": {"method": "r²SCAN+U+rVV10", "program": "our DFT code", "energy_above_hull_meV_per_atom": 18, "magnetic_order": "antiferromagnetic"}, "notes_on_the_results": {"notes": ["The remaining notes are on the crystal's structure and ground state.", "The crystal's structure is within 0.1 Å of space group P31m.", "The crystal has moments on Ru, which has no U, and in our tests on such compounds so narrow a gap in r²SCAN+U+rVV10 was typically a seventh of HSE06's.", "The ground state leaves out spin–orbit coupling, which is strong on Ru, and can change or remove the moments, and with them the order and any gap."]}, "run_times": {"this_property": ["Our DFT code, r²SCAN+U+rVV10 single point with Bader charges (16 atoms, 108 k-points, spin-polarised): 88 s on 16 vCPUs (Intel Xeon)."]}}